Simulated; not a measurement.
{"formula": "BaEuGa4O8", "space_group": "Imm2", "property": "magnetic ground state among collinear orders", "method": {"name": "r²SCAN", "program": "dft", "known_error": "On compounds whose moments are Eu's in our tests, it told rightly whether a magnet has a net moment or is an antiferromagnet in 40 of 65, gave a net moment to 25 of the 51 antiferromagnets, and gave moments to all 6 that have no magnetic order. Its competing phases and elements may have used any of our builds. Put on one zero, their energies agreed within 0.13 meV per atom in nine of ten, but about one magnetic run in fifty ended in another state."}, "notes": ["The moments are spins alone, and a site's is that within a sphere whose radius is about 0.4 of its atom's shortest bond.", "The polarisation is averaged over about 0.1 eV.", "r²SCAN can make the volume of a compound of divalent Eu 5% too small.", "r²SCAN can choose the wrong magnetic order in a metal."], "caution": "Some of these results are doubtful; see the notes after them.", "structure": {"cell": {"a": 8.397, "b": 9.28, "c": 5.234}, "sites": [["Ba", "2a", 0, 0, 0], ["Eu", "2b", 0, 0.5, 0.4317], ["Ga", "8e", 0.2075, 0.3325, 0.9596], ["O", "4c", 0.2013, 0, 0.5813], ["O", "4d", 0, 0.3225, 0.075], ["O", "8e", 0.2108, 0.3328, 0.6066]], "relaxed_in": "r²SCAN", "starting_structure": "a calculated one from the Open Quantum Materials Database"}, "values": {"magnetic_order": "ferromagnetic", "kind_of_order_is_decided_in_this_method": false, "net_moment_μB_per_formula_unit": 6.88, "magnetisation_T": 0.39, "site_moments_μB": {"Eu": 6.65}, "spin_polarisation_at_fermi_level_percent": 91, "list_of_orders": [{"order": "parallel spins", "energy_meV_per_magnetic_atom": 0}, {"order": "spins opposed in none of the Eu–Eu pairs at 5.23 Å and half at 6.78 Å", "energy_meV_per_magnetic_atom": 0.1}, {"order": "spins opposed in all of the Eu–Eu pairs at 5.23 Å and half at 6.78 Å", "energy_meV_per_magnetic_atom": 0.2}, {"order": "spins opposed in none of the Eu–Eu pairs at 5.23 Å and all at 6.78 Å", "energy_meV_per_magnetic_atom": 0.5}]}, "ground_state": {"method": "r²SCAN", "program": "dft", "energy_above_hull_meV_per_atom": 12}, "notes_on_the_results": {"notes": ["By their coarse meshes of k-points, the list's energies can be several meV off.", "Going by its formulas, the lowest mixture of competing phases holds more trivalent Eu than the crystal does. r²SCAN binds that ion too weakly, and so puts the crystal too low against that mixture.", "The magnetic order is undecided, since the lowest states are too close to rank with confidence. One of them has opposed spins and no net moment, and the values are for another.", "This is the lowest state found from four collinear starts. The list's distances and energies, per Eu, are from rougher runs with fewer k-points, on the structure relaxed from parallel spins. With the full k-points, and relaxed only where that promised a gain, the best other state lies 0.1 meV per Eu higher.", "r²SCAN puts europium's filled 4f states too high, which often closes a gap, and then makes its magnetic order and spin polarisation unreliable. In that functional the crystal's electrons nearly fill whole bands, so the real one may well be a semiconductor."]}}